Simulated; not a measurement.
{"material": "amorphous Ta₀.₉La₀.₁O₁.₄₆N₀.₆₃ on GaN", "family": "amorphous insulators on GaN and silicon carbide", "design": {"channel": "GaN", "host": "Ta", "guest": "La", "share": 0.1, "nitrogen": 0.3}, "what": "one periodic stack of amorphous Ta₀.₉La₀.₁O₁.₄₆N₀.₆₃ and GaN(0001), with two interfaces", "formula": "Ga120La3Ta31H18N144O55", "method": "Quenched from the melt with the learned potential PET-MAD, and partly relaxed in r²SCAN with the channel's inner planes held. The barriers use this stack's line-up, HSE06 edges for the channel, and dielectric-dependent PBE0 edges for the vibrating glass. The channel is two mirrored halves, whose backs are capped with hydrogen and face each other across a gap.", "check_against_measurements": {"summary": "Barriers for holes were compared with 18 photoemission values from three groups, mostly of simple oxides on GaN. A change of insulator within one group's values was 0.63 eV off, against 1.03 eV for predicting no change, but among the metal oxides alone it was hardly better than predicting no change. Barriers for electrons failed the same check (1.6 eV off, no better than no change), and oxynitrides, the interface's own dipole and the other properties are unchecked.", "properties": {"barrier for holes": {"bar": "missed, with an error in a change of 0.63 eV, where 0.5 was allowed and predicting no change gives 1.03", "least_change_taken_as_resolved": "0.65 eV"}}, "failed": {"barrier for electrons": "an error in a change of 1.63 eV, against a bar of 0.50 and 1.60 for predicting no change"}}, "known_limit": "Against 12 measured cases on GaN and SiC, ten of this method's conduction edges were within about 0.8 eV, as often high as low. MgO's was about 3 eV too low, and that of an oxide of Al and Ti 1.5 eV too high. So a change in the barrier for electrons between insulators was no better than predicting none.", "caveats": ["By our own rule, a cell is partly crystallised if its cations' strongest Bragg peak is over half a perfect crystal's. Glassy ones have 0.15 to 0.4 of it, and some lie between.", "The hybrid's gaps of these glasses can miss those of real films by about 2 eV either way. Silica's is 9.9 eV against a measured 8.9 (Afanas'ev and Stesmans, 2000), and MgO's barriers on GaN are 2.3 eV for holes and 0.1 for electrons, against a measured 1.2 and 2.8 (Supardan and colleagues, 2019)."], "against_photoemission": "This very pair wasn't compared. In the check's Ta₂O₅ on GaN, the insulator's conduction edge over the channel's valence edge is 0.78 eV above one group's measured value, and the barrier for holes is 0.44 eV above one group's measured value. Nitrogen moves the valence edge, and this design may miss by another amount.", "quench_ps": 13.8, "partly_crystallised": false, "strongest_bragg_peak_of_the_cations": 0.327, "barriers_ev": {"electrons": 0.582, "holes": 0.236}, "r2scan_gap_at_one_k_point_ev": 1.615, "largest_force_left_ev_angstrom": 0.132, "structure_from_learned_potential": {"lattice_angstrom": [[9.567, 5.524, 0.0], [-9.567, 5.524, 0.0], [0.0, 0.0, 45.831]], "sites_fractional": [["Ga", 0.0035, 0.5013, 0.6126], ["Ga", 0.1728, 0.8336, 0.6108], ["Ga", 0.0028, 0.0049, 0.6116], ["Ga", 0.1727, 0.3347, 0.6129], ["Ga", 0.3394, 0.6705, 0.6104], ["Ga", 0.3393, 0.1693, 0.6118], ["Ga", 0.5033, 0.501, 0.6124], ["Ga", 0.6712, 0.8382, 0.6106], ["Ga", 0.5074, 0.0034, 0.6113], ["Ga", 0.6743, 0.3369, 0.6129], ["Ga", 0.8328, 0.6676, 0.6096], ["Ga", 0.8382, 0.1696, 0.6137], ["N", 0.1692, 0.6651, 0.5975], ["N", 0.3378, 0.0016, 0.598], ["N", 0.1724, 0.1693, 0.5982], ["N", 0.3364, 0.5008, 0.5988], ["N", 0.5047, 0.8369, 0.5968], ["N", 0.5072, 0.337, 0.598], ["N", 0.6653, 0.6688, 0.5975], ["N", 0.8379, 0.0049, 0.5974], ["N", 0.6736, 0.1709, 0.598], ["N", 0.8386, 0.5025, 0.5977], ["N", 0.0043, 0.8367, 0.5993], ["N", 0.006, 0.3354, 0.5993], ["Ga", 0.1665, 0.6658, 0.5552], ["Ga", 0.3343, 0.0005, 0.5554], ["Ga", 0.1677, 0.1673, 0.5556], ["Ga", 0.3336, 0.4996, 0.5557], ["Ga", 0.5008, 0.8341, 0.5549], ["Ga", 0.5015, 0.3341, 0.5557], ["Ga", 0.6655, 0.6667, 0.5551], ["Ga", 0.8339, 0.0012, 0.5553], ["Ga", 0.6681, 0.1675, 0.5557], ["Ga", 0.8338, 0.4994, 0.5554], ["Ga", 0.0008, 0.8343, 0.5556], ["Ga", 0.0006, 0.3333, 0.5562], ["N", 0.0, 0.5, 0.5416], ["N", 0.1667, 0.8333, 0.5416], ["N", 0.0, 0.0, 0.5416], ["N", 0.1667, 0.3333, 0.5416], ["N", 0.3333, 0.6667, 0.5416], ["N", 0.3333, 0.1667, 0.5416], ["N", 0.5, 0.5, 0.5416], ["N", 0.6667, 0.8333, 0.5416], ["N", 0.5, 0.0, 0.5416], ["N", 0.6667, 0.3333, 0.5416], ["N", 0.8333, 0.6667, 0.5416], ["N", 0.8333, 0.1667, 0.5416], ["Ga", 0.0, 0.5, 0.4989], ["Ga", 0.1667, 0.8333, 0.4989], ["Ga", 0.0, 0.0, 0.4989], ["Ga", 0.1667, 0.3333, 0.4989], ["Ga", 0.3333, 0.6667, 0.4989], ["Ga", 0.3333, 0.1667, 0.4989], ["Ga", 0.5, 0.5, 0.4989], ["Ga", 0.6667, 0.8333, 0.4989], ["Ga", 0.5, 0.0, 0.4989], ["Ga", 0.6667, 0.3333, 0.4989], ["Ga", 0.8333, 0.6667, 0.4989], ["Ga", 0.8333, 0.1667, 0.4989], ["N", 0.1667, 0.6667, 0.4849], ["N", 0.3333, 1.0, 0.4849], ["N", 0.1667, 0.1667, 0.4849], ["N", 0.3333, 0.5, 0.4849], ["N", 0.5, 0.8333, 0.4849], ["N", 0.5, 0.3333, 0.4849], ["N", 0.6667, 0.6667, 0.4849], ["N", 0.8333, 1.0, 0.4849], ["N", 0.6667, 0.1667, 0.4849], ["N", 0.8333, 0.5, 0.4849], ["N", 0.0, 0.8333, 0.4849], ["N", 1.0, 0.3333, 0.4849], ["Ga", 0.1667, 0.6667, 0.4422], ["Ga", 0.3333, 1.0, 0.4422], ["Ga", 0.1667, 0.1667, 0.4422], ["Ga", 0.3333, 0.5, 0.4422], ["Ga", 0.5, 0.8333, 0.4422], ["Ga", 0.5, 0.3333, 0.4422], ["Ga", 0.6667, 0.6667, 0.4422], ["Ga", 0.8333, 1.0, 0.4422], ["Ga", 0.6667, 0.1667, 0.4422], ["Ga", 0.8333, 0.5, 0.4422], ["Ga", 0.0, 0.8333, 0.4422], ["Ga", 1.0, 0.3333, 0.4422], ["N", 0.0, 0.5, 0.4282], ["N", 0.1667, 0.8333, 0.4282], ["N", 0.0, 0.0, 0.4282], ["N", 0.1667, 0.3333, 0.4282], ["N", 0.3333, 0.6667, 0.4282], ["N", 0.3333, 0.1667, 0.4282], ["N", 0.5, 0.5, 0.4282], ["N", 0.6667, 0.8333, 0.4282], ["N", 0.5, 0.0, 0.4282], ["N", 0.6667, 0.3333, 0.4282], ["N", 0.8333, 0.6667, 0.4282], ["N", 0.8333, 0.1667, 0.4282], ["Ga", 0.0, 0.5, 0.3855], ["Ga", 0.1667, 0.8333, 0.3855], ["Ga", 0.0, 0.0, 0.3855], ["Ga", 0.1667, 0.3333, 0.3855], ["Ga", 0.3333, 0.6667, 0.3855], ["Ga", 0.3333, 0.1667, 0.3855], ["Ga", 0.5, 0.5, 0.3855], ["Ga", 0.6667, 0.8333, 0.3855], ["Ga", 0.5, 0.0, 0.3855], ["Ga", 0.6667, 0.3333, 0.3855], ["Ga", 0.8333, 0.6667, 0.3855], ["Ga", 0.8333, 0.1667, 0.3855], ["N", 0.1667, 0.6667, 0.3716], ["N", 0.3333, 1.0, 0.3716], ["N", 0.1667, 0.1667, 0.3716], ["N", 0.3333, 0.5, 0.3716], ["N", 0.5, 0.8333, 0.3716], ["N", 0.5, 0.3333, 0.3716], ["N", 0.6667, 0.6667, 0.3716], ["N", 0.8333, 1.0, 0.3716], ["N", 0.6667, 0.1667, 0.3716], ["N", 0.8333, 0.5, 0.3716], ["N", 0.0, 0.8333, 0.3716], ["N", 1.0, 0.3333, 0.3716], ["H", 0.3333, 1.0, 0.3493], ["H", 0.1667, 0.1667, 0.3493], ["H", 0.3333, 0.5, 0.3493], ["H", 0.5, 0.8333, 0.3493], ["H", 0.6667, 0.6667, 0.3493], ["H", 0.6667, 0.1667, 0.3493], ["H", 0.8333, 0.5, 0.3493], ["H", 0.0, 0.8333, 0.3493], ["H", 1.0, 0.3333, 0.3493], ["Ga", 0.0043, 0.5034, 0.0003], ["Ga", 0.1732, 0.8405, 0.0011], ["Ga", 0.001, 0.003, 0.0017], ["Ga", 0.1672, 0.3374, 0.0001], ["Ga", 0.339, 0.6748, 0.9969], ["Ga", 0.3382, 0.1755, 0.9987], ["Ga", 0.5073, 0.5048, 0.9991], ["Ga", 0.668, 0.835, 0.9991], ["Ga", 0.5027, 0.0061, 0.0017], ["Ga", 0.6681, 0.3364, 0.999], ["Ga", 0.8381, 0.6709, 0.0022], ["Ga", 0.8262, 0.1674, 0.9987], ["N", 0.1712, 0.67, 0.0142], ["N", 0.3366, 0.0091, 0.0144], ["N", 0.1698, 0.1712, 0.0137], ["N", 0.3376, 0.505, 0.0116], ["N", 0.5052, 0.8388, 0.0139], ["N", 0.5046, 0.3389, 0.0139], ["N", 0.6705, 0.6706, 0.0143], ["N", 0.8319, 0.0027, 0.0137], ["N", 0.6682, 0.1726, 0.0147], ["N", 0.8351, 0.5018, 0.0135], ["N", 0.0037, 0.838, 0.0146], ["N", 0.9974, 0.3337, 0.0136], ["Ga", 0.1679, 0.6669, 0.0564], ["Ga", 0.3339, 0.0017, 0.0568], ["Ga", 0.1679, 0.1676, 0.0564], ["Ga", 0.3343, 0.5014, 0.0555], ["Ga", 0.5006, 0.8335, 0.0563], ["Ga", 0.5008, 0.334, 0.0563], ["Ga", 0.6667, 0.6672, 0.0567], ["Ga", 0.8323, 0.0002, 0.0564], ["Ga", 0.6674, 0.1677, 0.0569], ["Ga", 0.8333, 0.4994, 0.0565], ["Ga", 0.0008, 0.8341, 0.0571], ["Ga", 0.9992, 0.333, 0.0563], ["N", 0.0, 0.5, 0.0706], ["N", 0.1667, 0.8333, 0.0706], ["N", 0.0, 0.0, 0.0706], ["N", 0.1667, 0.3333, 0.0706], ["N", 0.3333, 0.6667, 0.0706], ["N", 0.3333, 0.1667, 0.0706], ["N", 0.5, 0.5, 0.0706], ["N", 0.6667, 0.8333, 0.0706], ["N", 0.5, 0.0, 0.0706], ["N", 0.6667, 0.3333, 0.0706], ["N", 0.8333, 0.6667, 0.0706], ["N", 0.8333, 0.1667, 0.0706], ["Ga", 0.0, 0.5, 0.1133], ["Ga", 0.1667, 0.8333, 0.1133], ["Ga", 0.0, 0.0, 0.1133], ["Ga", 0.1667, 0.3333, 0.1133], ["Ga", 0.3333, 0.6667, 0.1133], ["Ga", 0.3333, 0.1667, 0.1133], ["Ga", 0.5, 0.5, 0.1133], ["Ga", 0.6667, 0.8333, 0.1133], ["Ga", 0.5, 0.0, 0.1133], ["Ga", 0.6667, 0.3333, 0.1133], ["Ga", 0.8333, 0.6667, 0.1133], ["Ga", 0.8333, 0.1667, 0.1133], ["N", 0.1667, 0.6667, 0.1273], ["N", 0.3333, 1.0, 0.1273], ["N", 0.1667, 0.1667, 0.1273], ["N", 0.3333, 0.5, 0.1273], ["N", 0.5, 0.8333, 0.1273], ["N", 0.5, 0.3333, 0.1273], ["N", 0.6667, 0.6667, 0.1273], ["N", 0.8333, 1.0, 0.1273], ["N", 0.6667, 0.1667, 0.1273], ["N", 0.8333, 0.5, 0.1273], ["N", 0.0, 0.8333, 0.1273], ["N", 1.0, 0.3333, 0.1273], ["Ga", 0.1667, 0.6667, 0.17], ["Ga", 0.3333, 1.0, 0.17], ["Ga", 0.1667, 0.1667, 0.17], ["Ga", 0.3333, 0.5, 0.17], ["Ga", 0.5, 0.8333, 0.17], ["Ga", 0.5, 0.3333, 0.17], ["Ga", 0.6667, 0.6667, 0.17], ["Ga", 0.8333, 1.0, 0.17], ["Ga", 0.6667, 0.1667, 0.17], ["Ga", 0.8333, 0.5, 0.17], ["Ga", 0.0, 0.8333, 0.17], ["Ga", 1.0, 0.3333, 0.17], ["N", 0.0, 0.5, 0.184], ["N", 0.1667, 0.8333, 0.184], ["N", 0.0, 0.0, 0.184], ["N", 0.1667, 0.3333, 0.184], ["N", 0.3333, 0.6667, 0.184], ["N", 0.3333, 0.1667, 0.184], ["N", 0.5, 0.5, 0.184], ["N", 0.6667, 0.8333, 0.184], ["N", 0.5, 0.0, 0.184], ["N", 0.6667, 0.3333, 0.184], ["N", 0.8333, 0.6667, 0.184], ["N", 0.8333, 0.1667, 0.184], ["Ga", 0.0, 0.5, 0.2267], ["Ga", 0.1667, 0.8333, 0.2267], ["Ga", 0.0, 0.0, 0.2267], ["Ga", 0.1667, 0.3333, 0.2267], ["Ga", 0.3333, 0.6667, 0.2267], ["Ga", 0.3333, 0.1667, 0.2267], ["Ga", 0.5, 0.5, 0.2267], ["Ga", 0.6667, 0.8333, 0.2267], ["Ga", 0.5, 0.0, 0.2267], ["Ga", 0.6667, 0.3333, 0.2267], ["Ga", 0.8333, 0.6667, 0.2267], ["Ga", 0.8333, 0.1667, 0.2267], ["N", 0.1667, 0.6667, 0.2406], ["N", 0.3333, 1.0, 0.2406], ["N", 0.1667, 0.1667, 0.2406], ["N", 0.3333, 0.5, 0.2406], ["N", 0.5, 0.8333, 0.2406], ["N", 0.5, 0.3333, 0.2406], ["N", 0.6667, 0.6667, 0.2406], ["N", 0.8333, 1.0, 0.2406], ["N", 0.6667, 0.1667, 0.2406], ["N", 0.8333, 0.5, 0.2406], ["N", 0.0, 0.8333, 0.2406], ["N", 1.0, 0.3333, 0.2406], ["H", 0.3333, 1.0, 0.2629], ["H", 0.1667, 0.1667, 0.2629], ["H", 0.3333, 0.5, 0.2629], ["H", 0.5, 0.8333, 0.2629], ["H", 0.6667, 0.6667, 0.2629], ["H", 0.6667, 0.1667, 0.2629], ["H", 0.8333, 0.5, 0.2629], ["H", 0.0, 0.8333, 0.2629], ["H", 1.0, 0.3333, 0.2629], ["O", 0.5917, 0.4733, 0.825], ["O", 0.2305, 0.7282, 0.7869], ["N", 0.8499, 0.1822, 0.6559], ["O", 0.3608, 0.2313, 0.9597], ["O", 0.5268, 0.8681, 0.6994], ["O", 0.6734, 0.7994, 0.9588], ["O", 0.5028, 0.0354, 0.9616], ["Ta", 0.3716, 0.8291, 0.676], ["N", 0.8615, 0.5367, 0.6937], ["O", 0.6065, 0.5609, 0.9063], ["N", 0.0865, 0.9208, 0.8733], ["N", 0.5228, 0.3326, 0.6983], ["Ta", 0.8443, 0.3444, 0.6859], ["O", 0.8188, 0.8357, 0.9073], ["N", 0.3699, 0.1892, 0.6525], ["O", 0.6902, 0.879, 0.6502], ["O", 0.9841, 0.9254, 0.744], ["N", 0.1801, 0.1558, 0.7016], ["O", 0.4898, 0.4802, 0.6536], ["Ta", 0.2626, 0.2604, 0.7487], ["O", 0.926, 0.6643, 0.9067], ["Ta", 0.7188, 0.6908, 0.9361], ["Ta", 0.9329, 0.3801, 0.872], ["O", 0.6406, 0.6374, 0.7022], ["N", 0.0783, 0.2239, 0.7527], ["Ta", 0.5648, 0.8654, 0.7834], ["Ta", 0.4625, 0.2969, 0.815], ["O", 0.1138, 0.5113, 0.7465], ["O", 0.7919, 0.6471, 0.6486], ["Ta", 0.8825, 0.0773, 0.8277], ["Ta", 0.7549, 0.4429, 0.7632], ["O", 0.0558, 0.15, 0.85], ["Ta", 0.0019, 0.3531, 0.7698], ["O", 0.0953, 0.8685, 0.7987], ["Ta", 0.4644, 0.3553, 0.9298], ["O", 0.0061, 0.5235, 0.9597], ["Ta", 0.6922, 0.5187, 0.6778], ["O", 0.7157, 0.8718, 0.7596], ["Ta", 0.3523, 0.8639, 0.9393], ["O", 0.5963, 0.2843, 0.7844], ["O", 0.3537, 0.327, 0.7855], ["O", 0.4503, 0.9386, 0.7692], ["Ta", 0.8939, 0.0423, 0.7476], ["O", 0.5003, 0.7433, 0.8142], ["Ta", 0.5225, 0.5846, 0.7349], ["O", 0.127, 0.3202, 0.9602], ["Ta", 0.0835, 0.7394, 0.8767], ["O", 0.6634, 0.3205, 0.958], ["O", 0.8557, 0.038, 0.7046], ["Ta", 0.9205, 0.8114, 0.7833], ["O", 0.8005, 0.3706, 0.7323], ["N", 0.1119, 0.4053, 0.8745], ["O", 0.7909, 0.7362, 0.8115], ["La", 0.6232, 0.6569, 0.8518], ["O", 0.3691, 0.7011, 0.6499], ["O", 0.8585, 0.6806, 0.9602], ["O", 0.931, 0.0125, 0.7924], ["Ta", 0.6522, 0.1792, 0.9329], ["Ta", 0.2805, 0.9477, 0.7813], ["Ta", 0.2394, 0.3336, 0.8692], ["O", 0.1875, 0.802, 0.6505], ["N", 0.522, 0.0078, 0.653], ["Ta", 0.1804, 0.982, 0.7166], ["N", 0.3582, 0.4231, 0.7206], ["N", 0.8041, 0.1553, 0.9553], ["N", 0.3181, 0.334, 0.905], ["O", 0.2572, 0.8139, 0.8532], ["Ta", 0.9777, 0.1643, 0.9443], ["N", 0.3667, 0.7281, 0.9577], ["Ta", 0.2614, 0.6959, 0.7472], ["O", 0.9867, 0.0192, 0.9615], ["Ta", 0.0558, 0.6741, 0.6801], ["N", 0.9903, 0.5603, 0.8555], ["N", 0.8593, 0.2443, 0.8402], ["N", 0.2112, 0.6928, 0.7017], ["O", 0.3449, 0.0012, 0.696], ["O", 0.3681, 0.0745, 0.811], ["La", 0.2311, 0.6051, 0.8325], ["O", 0.1999, 0.8399, 0.7422], ["O", 0.3398, 0.2397, 0.8476], ["O", 0.5561, 0.5174, 0.959], ["Ta", 0.3594, 0.3286, 0.6794], ["O", 0.0028, 0.0451, 0.6508], ["Ta", 0.0254, 0.1785, 0.678], ["O", 0.1883, 0.3238, 0.6553], ["O", 0.0422, 0.8308, 0.6935], ["O", 0.7965, 0.2839, 0.9035], ["N", 0.803, 0.923, 0.8522], ["O", 0.9987, 0.3275, 0.6983], ["Ta", 0.0377, 0.6842, 0.9407], ["O", 0.6771, 0.1688, 0.6973], ["O", 0.0012, 0.1374, 0.9046], ["N", 0.688, 0.0389, 0.8058], ["Ta", 0.513, 0.1788, 0.6753], ["O", 0.5047, 0.0038, 0.909], ["N", 0.6848, 0.3394, 0.6547], ["Ta", 0.9532, 0.9735, 0.8811], ["O", 0.612, 0.5138, 0.7575], ["O", 0.5268, 0.2472, 0.9093], ["La", 0.3873, 0.0589, 0.8699], ["O", 0.5858, 0.2274, 0.8399], ["O", 0.3692, 0.504, 0.8512], ["Ta", 0.6893, 0.0068, 0.6755], ["O", 0.1096, 0.39, 0.8017], ["N", 0.4352, 0.6922, 0.7509], ["O", 0.8847, 0.6429, 0.7641], ["N", 0.2738, 0.0877, 0.7537], ["O", 0.8329, 0.1673, 0.7594], ["N", 0.8604, 0.3904, 0.7898], ["Ta", 0.7138, 0.2229, 0.8129], ["N", 0.1828, 0.8505, 0.9599], ["O", 0.9987, 0.5055, 0.6535], ["N", 0.191, 0.7407, 0.9104]]}, "structure_after_r2scan": {"lattice_angstrom": [[9.567, 5.524, 0.0], [-9.567, 5.524, 0.0], [0.0, 0.0, 45.831]], "sites_fractional": [["Ga", 0.9994, 0.4971, 0.6129], ["Ga", 0.1688, 0.8298, 0.6111], ["Ga", 0.9988, 0.001, 0.6116], ["Ga", 0.1684, 0.3307, 0.6133], ["Ga", 0.3356, 0.6664, 0.6106], ["Ga", 0.3353, 0.1658, 0.6123], ["Ga", 0.4992, 0.4964, 0.6125], ["Ga", 0.6672, 0.8343, 0.6106], ["Ga", 0.5025, 0.999, 0.6118], ["Ga", 0.6701, 0.3326, 0.6134], ["Ga", 0.8301, 0.6641, 0.6103], ["Ga", 0.8334, 0.1649, 0.614], ["N", 0.1657, 0.6615, 0.5977], ["N", 0.3336, 0.9982, 0.5982], ["N", 0.1688, 0.1663, 0.5983], ["N", 0.333, 0.4968, 0.599], ["N", 0.5007, 0.8329, 0.5969], ["N", 0.5033, 0.3332, 0.5982], ["N", 0.6628, 0.6649, 0.598], ["N", 0.834, 0.0009, 0.5974], ["N", 0.6693, 0.1669, 0.5983], ["N", 0.835, 0.499, 0.5979], ["N", 0.0008, 0.8331, 0.5993], ["N", 0.0024, 0.3316, 0.5996], ["Ga", 0.1661, 0.6654, 0.5553], ["Ga", 0.3339, 0.0002, 0.5556], ["Ga", 0.1673, 0.1671, 0.5557], ["Ga", 0.3331, 0.4991, 0.5558], ["Ga", 0.5003, 0.8339, 0.555], ["Ga", 0.501, 0.3334, 0.5558], ["Ga", 0.6654, 0.6663, 0.5554], ["Ga", 0.8334, 0.001, 0.5554], ["Ga", 0.6674, 0.1671, 0.5559], ["Ga", 0.8333, 0.499, 0.5556], ["Ga", 0.0003, 0.8337, 0.5557], ["Ga", 0.0002, 0.3328, 0.5563], ["N", 0.0, 0.5, 0.5416], ["N", 0.1667, 0.8333, 0.5416], ["N", 0.0, 0.0, 0.5416], ["N", 0.1667, 0.3333, 0.5416], ["N", 0.3333, 0.6667, 0.5416], ["N", 0.3333, 0.1667, 0.5416], ["N", 0.5, 0.5, 0.5416], ["N", 0.6667, 0.8333, 0.5416], ["N", 0.5, 0.0, 0.5416], ["N", 0.6667, 0.3333, 0.5416], ["N", 0.8333, 0.6667, 0.5416], ["N", 0.8333, 0.1667, 0.5416], ["Ga", 0.0, 0.5, 0.4989], ["Ga", 0.1667, 0.8333, 0.4989], ["Ga", 0.0, 0.0, 0.4989], ["Ga", 0.1667, 0.3333, 0.4989], ["Ga", 0.3333, 0.6667, 0.4989], ["Ga", 0.3333, 0.1667, 0.4989], ["Ga", 0.5, 0.5, 0.4989], ["Ga", 0.6667, 0.8333, 0.4989], ["Ga", 0.5, 0.0, 0.4989], ["Ga", 0.6667, 0.3333, 0.4989], ["Ga", 0.8333, 0.6667, 0.4989], ["Ga", 0.8333, 0.1667, 0.4989], ["N", 0.1667, 0.6667, 0.4849], ["N", 0.3333, 1.0, 0.4849], ["N", 0.1667, 0.1667, 0.4849], ["N", 0.3333, 0.5, 0.4849], ["N", 0.5, 0.8333, 0.4849], ["N", 0.5, 0.3333, 0.4849], ["N", 0.6667, 0.6667, 0.4849], ["N", 0.8333, 1.0, 0.4849], ["N", 0.6667, 0.1667, 0.4849], ["N", 0.8333, 0.5, 0.4849], ["N", 0.0, 0.8333, 0.4849], ["N", 1.0, 0.3333, 0.4849], ["Ga", 0.1667, 0.6667, 0.4422], ["Ga", 0.3333, 1.0, 0.4422], ["Ga", 0.1667, 0.1667, 0.4422], ["Ga", 0.3333, 0.5, 0.4422], ["Ga", 0.5, 0.8333, 0.4422], ["Ga", 0.5, 0.3333, 0.4422], ["Ga", 0.6667, 0.6667, 0.4422], ["Ga", 0.8333, 1.0, 0.4422], ["Ga", 0.6667, 0.1667, 0.4422], ["Ga", 0.8333, 0.5, 0.4422], ["Ga", 0.0, 0.8333, 0.4422], ["Ga", 1.0, 0.3333, 0.4422], ["N", 0.0, 0.5, 0.4282], ["N", 0.1667, 0.8333, 0.4282], ["N", 0.0, 0.0, 0.4282], ["N", 0.1667, 0.3333, 0.4282], ["N", 0.3333, 0.6667, 0.4282], ["N", 0.3333, 0.1667, 0.4282], ["N", 0.5, 0.5, 0.4282], ["N", 0.6667, 0.8333, 0.4282], ["N", 0.5, 0.0, 0.4282], ["N", 0.6667, 0.3333, 0.4282], ["N", 0.8333, 0.6667, 0.4282], ["N", 0.8333, 0.1667, 0.4282], ["Ga", 0.0, 0.5, 0.3855], ["Ga", 0.1667, 0.8333, 0.3855], ["Ga", 0.0, 0.0, 0.3855], ["Ga", 0.1667, 0.3333, 0.3855], ["Ga", 0.3333, 0.6667, 0.3855], ["Ga", 0.3333, 0.1667, 0.3855], ["Ga", 0.5, 0.5, 0.3855], ["Ga", 0.6667, 0.8333, 0.3855], ["Ga", 0.5, 0.0, 0.3855], ["Ga", 0.6667, 0.3333, 0.3855], ["Ga", 0.8333, 0.6667, 0.3855], ["Ga", 0.8333, 0.1667, 0.3855], ["N", 0.1667, 0.6667, 0.3716], ["N", 0.3333, 1.0, 0.3716], ["N", 0.1667, 0.1667, 0.3716], ["N", 0.3333, 0.5, 0.3716], ["N", 0.5, 0.8333, 0.3716], ["N", 0.5, 0.3333, 0.3716], ["N", 0.6667, 0.6667, 0.3716], ["N", 0.8333, 1.0, 0.3716], ["N", 0.6667, 0.1667, 0.3716], ["N", 0.8333, 0.5, 0.3716], ["N", 0.0, 0.8333, 0.3716], ["N", 1.0, 0.3333, 0.3716], ["H", 0.3333, 1.0, 0.3493], ["H", 0.1667, 0.1667, 0.3493], ["H", 0.3333, 0.5, 0.3493], ["H", 0.5, 0.8333, 0.3493], ["H", 0.6667, 0.6667, 0.3493], ["H", 0.6667, 0.1667, 0.3493], ["H", 0.8333, 0.5, 0.3493], ["H", 0.0, 0.8333, 0.3493], ["H", 1.0, 0.3333, 0.3493], ["Ga", 0.0016, 0.5008, 0.0008], ["Ga", 0.1692, 0.837, 0.0011], ["Ga", 0.9982, 0.001, 0.0019], ["Ga", 0.1633, 0.3337, 0.9998], ["Ga", 0.3358, 0.6719, 0.9972], ["Ga", 0.3353, 0.1737, 0.9987], ["Ga", 0.5037, 0.5007, 0.9993], ["Ga", 0.6653, 0.832, 0.9992], ["Ga", 0.4993, 0.0034, 0.0018], ["Ga", 0.6654, 0.3331, 0.9994], ["Ga", 0.8344, 0.6682, 0.0022], ["Ga", 0.8233, 0.164, 0.9985], ["N", 0.1686, 0.6676, 0.0144], ["N", 0.3332, 0.0065, 0.0143], ["N", 0.1671, 0.1689, 0.0139], ["N", 0.3344, 0.5016, 0.0116], ["N", 0.5026, 0.8364, 0.0139], ["N", 0.5024, 0.336, 0.0142], ["N", 0.6673, 0.6675, 0.0144], ["N", 0.8289, 0.9999, 0.014], ["N", 0.6657, 0.1694, 0.0148], ["N", 0.8324, 0.4997, 0.0137], ["N", 0.0003, 0.8354, 0.0146], ["N", 0.9946, 0.331, 0.0137], ["Ga", 0.1676, 0.6667, 0.0565], ["Ga", 0.3333, 0.0015, 0.0567], ["Ga", 0.1675, 0.1674, 0.0564], ["Ga", 0.3336, 0.5007, 0.0555], ["Ga", 0.5004, 0.8334, 0.0563], ["Ga", 0.5004, 0.3336, 0.0564], ["Ga", 0.6663, 0.6669, 0.0568], ["Ga", 0.8318, 1.0, 0.0564], ["Ga", 0.6672, 0.1673, 0.0568], ["Ga", 0.8329, 0.4992, 0.0565], ["Ga", 0.0004, 0.8338, 0.0571], ["Ga", 0.9988, 0.3326, 0.0563], ["N", 0.0, 0.5, 0.0706], ["N", 0.1667, 0.8333, 0.0706], ["N", 0.0, 0.0, 0.0706], ["N", 0.1667, 0.3333, 0.0706], ["N", 0.3333, 0.6667, 0.0706], ["N", 0.3333, 0.1667, 0.0706], ["N", 0.5, 0.5, 0.0706], ["N", 0.6667, 0.8333, 0.0706], ["N", 0.5, 0.0, 0.0706], ["N", 0.6667, 0.3333, 0.0706], ["N", 0.8333, 0.6667, 0.0706], ["N", 0.8333, 0.1667, 0.0706], ["Ga", 0.0, 0.5, 0.1133], ["Ga", 0.1667, 0.8333, 0.1133], ["Ga", 0.0, 0.0, 0.1133], ["Ga", 0.1667, 0.3333, 0.1133], ["Ga", 0.3333, 0.6667, 0.1133], ["Ga", 0.3333, 0.1667, 0.1133], ["Ga", 0.5, 0.5, 0.1133], ["Ga", 0.6667, 0.8333, 0.1133], ["Ga", 0.5, 0.0, 0.1133], ["Ga", 0.6667, 0.3333, 0.1133], ["Ga", 0.8333, 0.6667, 0.1133], ["Ga", 0.8333, 0.1667, 0.1133], ["N", 0.1667, 0.6667, 0.1273], ["N", 0.3333, 1.0, 0.1273], ["N", 0.1667, 0.1667, 0.1273], ["N", 0.3333, 0.5, 0.1273], ["N", 0.5, 0.8333, 0.1273], ["N", 0.5, 0.3333, 0.1273], ["N", 0.6667, 0.6667, 0.1273], ["N", 0.8333, 1.0, 0.1273], ["N", 0.6667, 0.1667, 0.1273], ["N", 0.8333, 0.5, 0.1273], ["N", 0.0, 0.8333, 0.1273], ["N", 1.0, 0.3333, 0.1273], ["Ga", 0.1667, 0.6667, 0.17], ["Ga", 0.3333, 1.0, 0.17], ["Ga", 0.1667, 0.1667, 0.17], ["Ga", 0.3333, 0.5, 0.17], ["Ga", 0.5, 0.8333, 0.17], ["Ga", 0.5, 0.3333, 0.17], ["Ga", 0.6667, 0.6667, 0.17], ["Ga", 0.8333, 1.0, 0.17], ["Ga", 0.6667, 0.1667, 0.17], ["Ga", 0.8333, 0.5, 0.17], ["Ga", 0.0, 0.8333, 0.17], ["Ga", 1.0, 0.3333, 0.17], ["N", 0.0, 0.5, 0.184], ["N", 0.1667, 0.8333, 0.184], ["N", 0.0, 0.0, 0.184], ["N", 0.1667, 0.3333, 0.184], ["N", 0.3333, 0.6667, 0.184], ["N", 0.3333, 0.1667, 0.184], ["N", 0.5, 0.5, 0.184], ["N", 0.6667, 0.8333, 0.184], ["N", 0.5, 0.0, 0.184], ["N", 0.6667, 0.3333, 0.184], ["N", 0.8333, 0.6667, 0.184], ["N", 0.8333, 0.1667, 0.184], ["Ga", 0.0, 0.5, 0.2267], ["Ga", 0.1667, 0.8333, 0.2267], ["Ga", 0.0, 0.0, 0.2267], ["Ga", 0.1667, 0.3333, 0.2267], ["Ga", 0.3333, 0.6667, 0.2267], ["Ga", 0.3333, 0.1667, 0.2267], ["Ga", 0.5, 0.5, 0.2267], ["Ga", 0.6667, 0.8333, 0.2267], ["Ga", 0.5, 0.0, 0.2267], ["Ga", 0.6667, 0.3333, 0.2267], ["Ga", 0.8333, 0.6667, 0.2267], ["Ga", 0.8333, 0.1667, 0.2267], ["N", 0.1667, 0.6667, 0.2406], ["N", 0.3333, 1.0, 0.2406], ["N", 0.1667, 0.1667, 0.2406], ["N", 0.3333, 0.5, 0.2406], ["N", 0.5, 0.8333, 0.2406], ["N", 0.5, 0.3333, 0.2406], ["N", 0.6667, 0.6667, 0.2406], ["N", 0.8333, 1.0, 0.2406], ["N", 0.6667, 0.1667, 0.2406], ["N", 0.8333, 0.5, 0.2406], ["N", 0.0, 0.8333, 0.2406], ["N", 1.0, 0.3333, 0.2406], ["H", 0.3333, 1.0, 0.2629], ["H", 0.1667, 0.1667, 0.2629], ["H", 0.3333, 0.5, 0.2629], ["H", 0.5, 0.8333, 0.2629], ["H", 0.6667, 0.6667, 0.2629], ["H", 0.6667, 0.1667, 0.2629], ["H", 0.8333, 0.5, 0.2629], ["H", 0.0, 0.8333, 0.2629], ["H", 1.0, 0.3333, 0.2629], ["O", 0.5683, 0.4466, 0.8259], ["O", 0.2087, 0.7116, 0.7866], ["N", 0.8364, 0.1696, 0.656], ["O", 0.3546, 0.2302, 0.9601], ["O", 0.5145, 0.8577, 0.6993], ["O", 0.6677, 0.7913, 0.9593], ["O", 0.4929, 0.0255, 0.9619], ["Ta", 0.3593, 0.8182, 0.6756], ["N", 0.8495, 0.5231, 0.6954], ["O", 0.5907, 0.5449, 0.907], ["N", 0.0716, 0.9043, 0.8735], ["N", 0.511, 0.3204, 0.6989], ["Ta", 0.8323, 0.3306, 0.6862], ["O", 0.8066, 0.8213, 0.9069], ["N", 0.3571, 0.1797, 0.6533], ["O", 0.678, 0.8663, 0.6502], ["O", 0.9621, 0.9064, 0.7438], ["N", 0.1659, 0.1435, 0.7019], ["O", 0.4854, 0.473, 0.6537], ["Ta", 0.2414, 0.2439, 0.7489], ["O", 0.9137, 0.648, 0.9066], ["Ta", 0.7082, 0.6806, 0.9361], ["Ta", 0.9113, 0.3613, 0.871], ["O", 0.6271, 0.6194, 0.7027], ["N", 0.0562, 0.2052, 0.753], ["Ta", 0.5386, 0.8433, 0.7823], ["Ta", 0.4378, 0.2741, 0.8141], ["O", 0.091, 0.4943, 0.7465], ["O", 0.7988, 0.6437, 0.6497], ["Ta", 0.8546, 0.0536, 0.8268], ["Ta", 0.7335, 0.421, 0.7624], ["O", 0.0301, 0.1269, 0.849], ["Ta", 0.9772, 0.3331, 0.769], ["O", 0.0693, 0.8453, 0.7992], ["Ta", 0.4525, 0.3494, 0.9288], ["O", 0.0001, 0.5191, 0.9604], ["Ta", 0.687, 0.5099, 0.6775], ["O", 0.6896, 0.8514, 0.7582], ["Ta", 0.3417, 0.8525, 0.9391], ["O", 0.5713, 0.2632, 0.7837], ["O", 0.3288, 0.3109, 0.7858], ["O", 0.4275, 0.9215, 0.7693], ["Ta", 0.8721, 0.0228, 0.7477], ["O", 0.4777, 0.7237, 0.8137], ["Ta", 0.5072, 0.5716, 0.7351], ["O", 0.1175, 0.3113, 0.9603], ["Ta", 0.0684, 0.724, 0.8763], ["O", 0.658, 0.3089, 0.959], ["O", 0.8416, 0.0252, 0.7043], ["Ta", 0.898, 0.789, 0.7821], ["O", 0.7852, 0.3488, 0.7321], ["N", 0.0862, 0.3789, 0.8741], ["O", 0.7658, 0.7138, 0.8099], ["La", 0.6, 0.639, 0.8499], ["O", 0.357, 0.6882, 0.6503], ["O", 0.8516, 0.6763, 0.9603], ["O", 0.9031, 0.9861, 0.7918], ["Ta", 0.6393, 0.168, 0.9331], ["Ta", 0.2548, 0.9248, 0.7815], ["Ta", 0.2193, 0.3133, 0.8688], ["O", 0.1778, 0.796, 0.6508], ["N", 0.5075, 0.9972, 0.6533], ["Ta", 0.1653, 0.969, 0.7165], ["N", 0.3432, 0.4085, 0.721], ["N", 0.7963, 0.1458, 0.9557], ["N", 0.2999, 0.3179, 0.9047], ["O", 0.2424, 0.7974, 0.8536], ["Ta", 0.9701, 0.1566, 0.9436], ["N", 0.3604, 0.7204, 0.9579], ["Ta", 0.2377, 0.6773, 0.7463], ["O", 0.9791, 0.0146, 0.9621], ["Ta", 0.0395, 0.6633, 0.6796], ["N", 0.9754, 0.5447, 0.8551], ["N", 0.8321, 0.2223, 0.8396], ["N", 0.1963, 0.6825, 0.7012], ["O", 0.3323, 0.9911, 0.6969], ["O", 0.3413, 0.0529, 0.8111], ["La", 0.2098, 0.5848, 0.8319], ["O", 0.1776, 0.8237, 0.7424], ["O", 0.315, 0.2196, 0.8471], ["O", 0.5489, 0.5093, 0.9594], ["Ta", 0.3531, 0.3244, 0.6798], ["O", 0.9942, 0.0344, 0.6508], ["Ta", 0.0171, 0.167, 0.678], ["O", 0.1777, 0.3152, 0.6557], ["O", 0.0248, 0.8172, 0.6942], ["O", 0.7834, 0.269, 0.9038], ["N", 0.7792, 0.9032, 0.8523], ["O", 0.9861, 0.3142, 0.6984], ["Ta", 0.0285, 0.6759, 0.9406], ["O", 0.6637, 0.1544, 0.697], ["O", 0.9904, 0.1189, 0.9043], ["N", 0.6634, 0.0153, 0.8057], ["Ta", 0.4977, 0.1661, 0.676], ["O", 0.4923, 0.9933, 0.909], ["N", 0.6737, 0.3323, 0.6553], ["Ta", 0.9377, 0.9595, 0.8797], ["O", 0.5892, 0.4982, 0.7587], ["O", 0.5142, 0.2365, 0.9104], ["La", 0.366, 0.0411, 0.87], ["O", 0.5594, 0.2025, 0.8394], ["O", 0.3472, 0.4858, 0.8515], ["Ta", 0.6794, 0.9938, 0.6759], ["O", 0.0805, 0.3694, 0.8016], ["N", 0.4111, 0.6732, 0.7511], ["O", 0.8629, 0.62, 0.7632], ["N", 0.2492, 0.0699, 0.7542], ["O", 0.8097, 0.146, 0.7598], ["N", 0.835, 0.3709, 0.7896], ["Ta", 0.6873, 0.1992, 0.812], ["N", 0.1747, 0.8435, 0.96], ["O", 0.9859, 0.4949, 0.6537], ["N", 0.1806, 0.7321, 0.9105]]}, "definitions": "The barrier for holes is the channel's valence edge less the insulator's, and that for electrons is the insulator's conduction edge less the channel's. By our own rule, the glass's valence edge passes over one filled level for every 20 anions, which in oxides usually puts it 0.2 to 0.7 eV under the highest, and with nitrogen can put it further. Its conduction edge passes over up to as many empty levels that are spread over fewer than ten atoms.", "run_times": ["r²SCAN and HSE06 on the channel's crystal (4 atoms): 11 s on 16 vCPUs (Intel Xeon).", "melt, quench and vibrations of the glass with PET-MAD, 6 runs (99 atoms): 2,237 to 3,232 s each on 4 vCPUs (AMD EPYC).", "r²SCAN relaxation of the glass in the DFT code, 6 runs (99 atoms): 227 to 2,453 s each on 16 vCPUs (AMD EPYC, Intel Xeon).", "levels of the glass in the DFT code, once with HSE06 and twice with dielectric-dependent PBE0, 6 runs (99 atoms): 303 to 425 s each on 16 vCPUs (Intel Xeon).", "melt and quench of the insulator on the channel with PET-MAD, 10 runs (281 atoms): 1,267 to 1,944 s each on 16 vCPUs (AMD EPYC).", "r²SCAN relaxation of the stack in the DFT code, 10 runs (371 atoms): 346 to 812 s each on 16 vCPUs (AMD EPYC, Intel Xeon)."]}